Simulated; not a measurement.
{"formula": "CoRhPd2As2", "space_group": "P-4m2", "property": "band gap", "method": {"name": "HSE06, without phonons or spin–orbit coupling", "program": "dft", "known_error": "In our tests HSE06 closed several narrow gaps, of up to 0.3 eV, and an optical one of 0.75 eV. A zero can also be false where the real crystal has a lower symmetry."}, "notes": ["The remaining notes are on the crystal's structure and ground state.", "r²SCAN puts the magnetic metals Cr, Fe and Co too low in energy beside many of their compounds, so one that has been made can seem unstable, most of all where that element is among its competing phases."], "structure": {"cell": {"a": 3.779, "c": 6.153}, "sites": [["Co", "1a", 0, 0, 0], ["Rh", "1b", 0.5, 0.5, 0], ["Pd", "2g", 0, 0.5, 0.3686], ["As", "2g", 0, 0.5, 0.7624]], "relaxed_in": "r²SCAN", "starting_structure": "a calculated one from the Open Quantum Materials Database"}, "values": {"band_gap_eV": 0.0}, "ground_state": {"method": "r²SCAN", "program": "dft", "energy_above_hull_meV_per_atom": 25, "band_gap_eV": 0.0, "magnetic_order": "none"}, "run_times": {"this_property": ["HSE06 single point with band energies (6 atoms, 245 k-points, bands at 6 k-points): 59 s on 16 vCPUs (AMD EPYC)."]}}